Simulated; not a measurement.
{"formula": "NaRuF5", "space_group": "C2/c", "property": "effective masses", "method": {"name": "r²SCAN without spin–orbit coupling or phonons, as the bare bands' conductivity masses, averaged over each edge's carriers at 300 K", "program": "The DFT code and BoltzTraP2 26.3.1"}, "notes": ["A carrier's mass is the harmonic mean over directions.", "The distance to the next band is the least at one k-point, among the states within 0.1 eV of the edge.", "The moments are held in their order, which a real crystal may have lost at 300 K. Another order, even of nearly the same energy, can halve or double a heavy mass.", "Values are capped at 50 mₑ. A heavier mass is only rough, and the interpolation's noise can make it far too light.", "Coordinates of k are in the reciprocal axes of the conventional cell.", "The remaining notes are on the crystal's structure and ground state.", "r²SCAN can choose the wrong magnetic order, or give one to a crystal that really has none."], "caution": "Some of these results are doubtful; see the notes after them.", "values": {"electron_mass_mₑ": 37, "electron_masses_by_direction_mₑ": {"along c": 13, "normal to the bc plane": "over 50", "along b": "over 50"}, "electron_density_of_states_mass_mₑ": 26, "effective_density_of_conduction_states_at_300_K_per_cm3": 3.3e+21, "conduction_bottom_at": "zone-boundary point k = (0.5, 0.5, −0.5)", "distance_to_the_next_conduction_band_of_its_spin_eV": 0.3, "hole_mass_mₑ": 11, "hole_masses_by_direction_mₑ": {"along c": 3.6, "along b": "over 50", "normal to the bc plane": "over 50"}, "hole_density_of_states_mass_mₑ": 20, "effective_density_of_valence_states_at_300_K_per_cm3": 2.3e+21, "valence_top_at": "zone-boundary point k = (1, 0, −0.5)", "distance_to_the_next_valence_band_of_its_spin_eV": 0.68}, "structure": {"cell": {"a": 9.07, "b": 6.608, "c": 7.535, "beta": 114.58}, "sites": [["Na", "4e", 0, 0.469, 0.25], ["Ru", "4a", 0, 0, 0], ["F", "4e", 0, 0.0928, 0.25], ["F", "8f", 0.0182, 0.2886, 0.9693], ["F", "8f", 0.2245, 0.0252, 0.6189]], "relaxed_in": "r²SCAN", "starting_structure": "a calculated one from the Alexandria database"}, "ground_state": {"method": "r²SCAN", "program": "dft", "energy_above_hull_meV_per_atom": 5, "magnetic_order": "antiferromagnetic"}, "notes_on_the_results": {"notes": ["The conduction band comes within 0.02 eV of its bottom at the zone-boundary point k = (0, 0, 0.5) too.", "Electrons, whose edge lies at the zone-boundary point k = (0.5, 0.5, −0.5): 12.8 mₑ along c, 710 normal to the bc plane and 1300 along b, with a harmonic mean of 37.3. Their band comes within 0.02 eV of that edge at the zone-boundary point k = (0, 0, 0.5), where the gap counts as direct. Their density-of-states mass, with all bands and valleys, is 25.7 mₑ. At the edge's own wavevector, the next band of its spin lies 0.42 eV higher. Among the states within 0.1 eV of the edge, that vertical distance falls to about 0.30 eV.", "The valence band comes within 0.02 eV of its top at the zone-boundary point k = (0, 0, 0.5) too.", "Holes, whose edge lies at the zone-boundary point k = (1, 0, −0.5): 3.65 mₑ along c, 140 along b and 1800 normal to the bc plane, with a harmonic mean of 10.6. Their band comes within 0.02 eV of that edge at the zone-boundary point k = (0, 0, 0.5), where the gap counts as direct. Their density-of-states mass, with all bands and valleys, is 20.3 mₑ. At the edge's own wavevector, the next band of its spin lies 0.73 eV lower. Among the states within 0.1 eV of the edge, that vertical distance falls to about 0.68 eV.", "The gap of these bands, 0.92 eV, is well under HSE06's, 2.77, so their edges may be other states than the real ones, or have other shapes.", "The remaining notes are on the crystal's structure and ground state.", "Without a U, the gap in r²SCAN of a compound with moments on an open d shell can be several times too narrow.", "The ground state leaves out spin–orbit coupling, which is strong on Ru, and can change or remove the moments, and with them the order and any gap."], "on_the_method": {"known_error": "We have no test on magnets or on bands as narrow as its electrons' and holes', whose masses depend strongly on the functional, and whose real carriers often hop as small polarons."}}, "run_times": {"this_property": ["r²SCAN single point with band energies, 5 runs (14 atoms, 192 k-points, spin-polarised): from 11 s (bands at 1 k-point) to 2.1 min (bands at 320 k-points) on 16 vCPUs, summing to 4.5 min.", "BoltzTraP2, band interpolation and Boltzmann transport (14 atoms, 6 bands, 403 irreducible k-points): 4 s on 4 vCPUs (AMD EPYC).", "Together these used 72 vCPU-minutes."]}}